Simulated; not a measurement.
{"material": "GaN with Be on 8.33% of the cation sites and Ge on 8.33% of the cation sites, stress-free", "series": ["GaN with 4 Be on cation sites and 4 X on cation sites, in a cell of 48 formula units, stress-free: the element X changes", "GaN with n Be on cation sites and n Ge on cation sites, in a cell of 48 formula units, stress-free: the number n changes", "GaN with 4 X on cation sites and 4 Ge on cation sites, in a cell of 48 formula units, stress-free: the element X changes"], "method": "Plane-wave PAW DFT in our DFT code, with static nuclei, in a neutral periodic cell of 48 formula units, Ga40Be4Ge4N48. Structures were searched with the learned potential PET-MAD, which also proposed the steps, and relaxed on r²SCAN+rVV10's forces at the k-point (¼, ¼, ¼). Values in r²SCAN, PBEsol and LDA are each relaxed again in that functional, on its own lattice, and HSE06's are single points on the r²SCAN+rVV10 structures. Energies, gaps and charges are taken on four k-points that include Γ, after a search for lower electronic states, which also tries spin in the main method, and in the others if the gap is narrow. A gap is between the last filled and the first empty level there, a defect's included. The smooth cutoff is centred at 570 eV, or 510 eV in HSE06. The cell's size and c/a are free, and it keeps its hexagonal shape. The cations are in one fixed quasi-random arrangement. Coordinations are Hoppe's effective ones, with their weighted bond lengths. The dopants' and vacancies' sites aren't searched again in the reversed state, so it can differ in energy. Uniform reversal is a climbing elastic band on which the columns of atoms along c are held in step. The atoms are otherwise free. A barrier is its top over the starting state. That top wasn't tested for a second unstable direction, so a lower way may lie beside it. The polarisation is half the charge that a reversal moves along c, by Berry phases. Those phases, and the images' and the reversed state's energies, are at (¼, ¼, ¼). The steepest slope is the field along c at which the band's own path would run downhill throughout. Nothing is relaxed in a field, so it only estimates the intrinsic coercive field. Real films switch by nuclei and moving walls, at lower fields. The free path holds no atoms, and its barrier depends on the cell's size. It was searched with PET-MAD, on which its way between the saddles rests. The other methods have only the saddle that is highest in the main one.", "known_errors": ["The checks against measurements give mean differences, for r²SCAN+rVV10 unless another method is named. Our marks were set beforehand. A value's is in brackets, and changes between compositions or stresses have to be within 50% of their size, with 80% going the right way.", "The polarisation, against the remanent one of AlScN, AlBN, AlYN, AlGdN, GaScN and ZnMgO films: 7% off on 15 values (mark 10%); the changes are 37% off; 6 of 6 go the right way. This met our marks.", "The steepest slope of a uniform reversal's energy against its polarisation, in stress-free cells, against alloy films' coercive fields: 4.0 times as large on 9 values (mark 50%). This missed our marks. In clamped AlScN it's 6 times. Films switch by nuclei and moving walls.", "That slope's relative changes, against those of coercive fields: the changes are 39% off; 12 of 14 go the right way. This met our marks.", "Barriers have no measured values. Other dopants weren't checked, nor the effects of vacancies.", "VASP's r²SCAN+rVV10 differs by 1% on 6 barriers (of 228 meV per formula unit on average).", "In undoped crystals, on 24 barriers (of 409 meV per formula unit on average), the differences from the RPA are 3% for r²SCAN+rVV10, 4% for r²SCAN, 8% for PBEsol, 4% for LDA and 2% for HSE06.", "The free path is searched twice, the second time harder, and the lower sound one is kept. ", "Our DFT code warns that the Berry phases' mesh is coarse, but 2×2×4 k-points changed 7 polarisations by 0.2% at most.", "Another quasi-random arrangement of the dopants changed 12 uniform barriers by 4% on average, and 19 meV per formula unit at most."], "starting_state": {"r²SCAN+rVV10": {"a_A": 3.146, "c_A": 5.124, "c_over_a": 1.629, "mean_u": 0.3771, "least_and_most_buckling_of_a_column_A": [0.57, 0.71], "volume_per_cation_site_A3": 21.95, "by_element": {"Ga": {"coordination": 4.0, "bond_A": 1.939, "bader_charge_e": 1.66}, "Be": {"coordination": 4.0, "bond_A": 1.809, "bader_charge_e": 1.73}, "Ge": {"coordination": 4.0, "bond_A": 1.875, "bader_charge_e": 2.07}, "N": {"coordination": 3.9, "bond_A": 1.92, "bader_charge_e": -1.7}}}, "gap_eV": {"r²SCAN+rVV10": 2.17, "HSE06": 3.05}}, "uniform_reversal": {"by the layered hexagonal structure": {"motion": "Each buckled layer flattens, and buckles the other way.", "barrier_meV_per_formula_unit": {"r²SCAN+rVV10": 453.5, "r²SCAN": 456.8, "PBEsol": 431.4, "LDA": 448.2, "HSE06": 451.6}, "polarisation_uC_per_cm2": {"r²SCAN+rVV10": 136.7, "r²SCAN": 136.0, "PBEsol": 136.3, "LDA": 139.1}, "steepest_slope_as_a_field_there_and_back_MV_per_cm": {"r²SCAN+rVV10": [36.2, 35.8], "r²SCAN": [36.6, 36.1], "PBEsol": [34.6, 34.3], "LDA": [36.3, 36.1]}, "reversed_state's_energy_meV_per_formula_unit": {"r²SCAN+rVV10": -0.9, "r²SCAN": -0.8, "PBEsol": -0.8, "LDA": -0.9}, "r²SCAN+rVV10": {"anions'_mean_travel_against_the_cations_A": 1.258, "effective_charge_of_an_anion_over_that_travel_e": -2.98, "images": {"charge_switched_uC_per_cm2": [0.0, 6.5, 18.2, 37.6, 64.2, 97.8, 135.9, 174.7, 208.7, 235.0, 254.5, 266.7, 273.3], "energy_meV_per_formula_unit": [0.0, 20.7, 77.0, 171.7, 296.0, 408.8, 454.2, 407.6, 294.4, 172.8, 78.5, 20.2, -0.9], "largest_force_left_eV_per_A": 0.04}}, "top": {"r²SCAN+rVV10": {"a_A": 3.25, "c_A": 4.75, "c_over_a": 1.462, "mean_u": 0.4995, "least_and_most_buckling_of_a_column_A": [0.0, 0.02], "volume_per_cation_site_A3": 21.72, "by_element": {"Ga": {"coordination": 3.5, "bond_A": 1.926, "bader_charge_e": 1.7}, "Be": {"coordination": 3.0, "bond_A": 1.724, "bader_charge_e": 1.74}, "Ge": {"coordination": 3.7, "bond_A": 1.876, "bader_charge_e": 2.13}, "N": {"coordination": 3.3, "bond_A": 1.895, "bader_charge_e": -1.74}}}, "gap_eV": {"r²SCAN+rVV10": 1.77, "HSE06": 2.61}}}}, "lowest_free_path_found": {"search": "PET-MAD relaxed 10 paths, towards 1 reversed state. The one that was kept, by its r²SCAN+rVV10 top, began as the route by the layered hexagonal structure, taken by single columns. It has 17 high summits in PET-MAD, of which r²SCAN+rVV10 refined 1.", "barrier_meV_per_formula_unit": {"r²SCAN+rVV10": 110.7, "r²SCAN": 104.6, "PBEsol": 104.4, "LDA": 111.7, "HSE06": 101.0}, "r²SCAN+rVV10": {"barrier_eV_per_cell": 5.31, "barrier_over_the_lowest_uniform_one": 0.24, "columns_at_the_top": {"under a fifth of the way": 13, "on their way": 1, "over four fifths of the way": 10}}, "top": {"r²SCAN+rVV10": {"a_A": 3.158, "c_A": 5.21, "c_over_a": 1.65, "mean_u": 0.483, "least_and_most_buckling_of_a_column_A": [-0.71, 0.71], "volume_per_cation_site_A3": 22.49, "by_element": {"Ga": {"coordination": 3.9, "bond_A": 1.935, "bader_charge_e": 1.67}, "Be": {"coordination": 3.9, "bond_A": 1.804, "bader_charge_e": 1.73}, "Ge": {"coordination": 4.0, "bond_A": 1.87, "bader_charge_e": 2.08}, "N": {"coordination": 3.9, "bond_A": 1.916, "bader_charge_e": -1.71}}}, "gap_eV": {"r²SCAN+rVV10": 2.11, "HSE06": 2.98}}}, "changes": {"from": "GaN, stress-free", "the barrier to uniform reversal by the layered hexagonal structure, in meV per formula unit": {"r²SCAN+rVV10": -36.7, "r²SCAN": -38.6, "PBEsol": -36.7, "LDA": -38.8, "HSE06": -38.1, "methods_agree_on_the_sign": "yes"}, "the barrier on the lowest free path found, in meV per formula unit": {"r²SCAN+rVV10": -15.5, "r²SCAN": -15.4, "PBEsol": -14.1, "LDA": -14.9, "HSE06": -15.4, "methods_agree_on_the_sign": "yes"}, "the polarisation that reverses by the layered hexagonal structure, in μC/cm²": {"r²SCAN+rVV10": 2.5, "r²SCAN": 2.5, "PBEsol": 2.6, "LDA": 2.5, "methods_agree_on_the_sign": "yes"}}, "r²SCAN+rVV10_structure_at_the_top_by_the_layered_hexagonal_structure": {"cell_A": [[9.75, 0.0, 0.0], [0.0, 11.258, 0.0], [0.0, 0.0, 9.5]], "fractional_positions": {"Ga": "0.9973 0.9972 0.9683; 0.1687 0.2494 0.9657; 0.0010 0.1666 0.2205; 0.1680 0.4164 0.2138; 0.0051 0.9970 0.4709; 0.1726 0.2455 0.4731; 0.0017 0.1644 0.7188; 0.1718 0.4175 0.7233; 0.9983 0.5010 0.9592; 0.1696 0.7497 0.9565; 0.0003 0.6670 0.2198; 0.1703 0.9167 0.2232; 0.0028 0.5010 0.4783; 0.1731 0.7533 0.4823; 0.0037 0.6690 0.7191; 0.1738 0.9157 0.7165; 0.3388 0.9999 0.9682; 0.5018 0.2482 0.9647; 0.3349 0.1628 0.2250; 0.4964 0.4166 0.2146; 0.4957 0.2493 0.4740; 0.3381 0.1671 0.7151; 0.3393 0.5030 0.9449; 0.5003 0.7563 0.9565; 0.5002 0.9181 0.2197; 0.4948 0.7551 0.4830; 0.4978 0.9175 0.7191; 0.8291 0.2430 0.9646; 0.6633 0.1646 0.2156; 0.6603 0.0002 0.4706; 0.8322 0.2483 0.4746; 0.6590 0.1675 0.7224; 0.8286 0.4150 0.7199; 0.6638 0.4985 0.9553; 0.8302 0.7561 0.9617; 0.8295 0.9191 0.2158; 0.6621 0.4989 0.4830; 0.8333 0.7519 0.4778; 0.6589 0.6641 0.7204; 0.8279 0.9208 0.7233", "Be": "0.3345 0.9982 0.4717; 0.4992 0.4161 0.7240; 0.3364 0.6655 0.7231; 0.6651 0.9988 0.9678", "Ge": "0.3329 0.6638 0.2162; 0.3376 0.5027 0.4924; 0.8329 0.4168 0.2183; 0.6665 0.6658 0.2191", "N": "0.0004 0.9981 0.2197; 0.1682 0.2516 0.2263; 0.9999 0.1670 0.4667; 0.1748 0.4196 0.4789; 0.0011 0.9968 0.7192; 0.1677 0.2500 0.7122; 0.0013 0.1666 0.9723; 0.1688 0.4197 0.9573; 0.9975 0.4976 0.2197; 0.1700 0.7476 0.2235; 0.0022 0.6687 0.4711; 0.1815 0.9221 0.4733; 0.9964 0.4991 0.7178; 0.1832 0.7406 0.7157; 0.9989 0.6685 0.9674; 0.1649 0.9140 0.9658; 0.3340 0.9980 0.1945; 0.4995 0.2501 0.2210; 0.3351 0.1518 0.4701; 0.4934 0.4198 0.4506; 0.3355 0.0021 0.7441; 0.4982 0.2666 0.7176; 0.3337 0.1702 0.9695; 0.4998 0.4171 0.9842; 0.3293 0.5026 0.2253; 0.5012 0.7451 0.2207; 0.3351 0.6612 0.4437; 0.4824 0.9205 0.4687; 0.3466 0.5082 0.7120; 0.4867 0.7432 0.7194; 0.3361 0.6670 0.9927; 0.5172 0.9213 0.9697; 0.6656 0.0002 0.2444; 0.8314 0.2539 0.2149; 0.6651 0.1716 0.4717; 0.8334 0.4179 0.4540; 0.6627 0.0011 0.6944; 0.8328 0.2496 0.7240; 0.6644 0.1527 0.9660; 0.8314 0.4151 0.9838; 0.6708 0.5023 0.2222; 0.8290 0.7479 0.2159; 0.6641 0.6676 0.4580; 0.8355 0.9160 0.4694; 0.6550 0.4936 0.7167; 0.8287 0.7483 0.7233; 0.6651 0.6652 0.9809; 0.8195 0.9246 0.9692"}}, "run_times": ["one route's r²SCAN+rVV10 relaxations and elastic bands in our DFT code, with starts and steps from PET-MAD (96 atoms): 876 s on 8 vCPUs (AMD EPYC 9755).", "a search for paths with PET-MAD, and its r²SCAN+rVV10 saddles in our DFT code, 2 runs (96 atoms): 2,807 to 5,865 s each on 16 vCPUs (Intel Xeon 6975P-C, Intel Xeon Platinum 8124M).", "r²SCAN+rVV10 single points in our DFT code, with a search for lower electronic states and Bader charges (96 atoms): 1,148 s on 8 vCPUs (Intel Xeon 6975P-C).", "the phases, bands and saddle relaxed again in r²SCAN, in our DFT code, with steps from PET-MAD (96 atoms): 740 s on 8 vCPUs (AMD EPYC 9755).", "r²SCAN single points in our DFT code, with a search for lower electronic states (96 atoms): 153 s on 8 vCPUs (AMD EPYC 9755).", "the phases, bands and saddle relaxed again in PBEsol, in our DFT code, with steps from PET-MAD (96 atoms): 388 s on 8 vCPUs (AMD EPYC 9755).", "PBEsol single points in our DFT code, with a search for lower electronic states (96 atoms): 89 s on 8 vCPUs (AMD EPYC 9755).", "the phases, bands and saddle relaxed again in LDA, in our DFT code, with steps from PET-MAD (96 atoms): 339 s on 8 vCPUs (AMD EPYC 9755).", "LDA single points in our DFT code, with a search for lower electronic states (96 atoms): 84 s on 8 vCPUs (AMD EPYC 9755).", "HSE06 single points in our DFT code, with a search for lower electronic states (96 atoms): 72 s on one H100.", "r²SCAN+rVV10 single points in our DFT code, with a search for lower electronic states and Berry phases (96 atoms): 269 s on 8 vCPUs (AMD EPYC 9755).", "r²SCAN single points in our DFT code, with a search for lower electronic states and Berry phases (96 atoms): 204 s on 8 vCPUs (AMD EPYC 9755).", "PBEsol single points in our DFT code, with a search for lower electronic states and Berry phases (96 atoms): 184 s on 8 vCPUs (AMD EPYC 9755).", "LDA single points in our DFT code, with a search for lower electronic states and Berry phases (96 atoms): 134 s on 8 vCPUs (AMD EPYC 9755)."]}